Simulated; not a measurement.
{"formula": "SrTi(PO4)2", "space_group": "C2/c", "property": "Seebeck coefficient against doping and temperature", "of": {"carriers": "electrons"}, "method": {"name": "Boltzmann equation at a constant relaxation time, on r²SCAN's bands with spin–orbit coupling", "program": "The DFT code and BoltzTraP2 26.3.1"}, "notes": ["BoltzTraP2 interpolated the bands from 132 k-points that symmetry leaves distinct, and misses further points near the edges by about 1 meV.", "Each mass is that of one parabolic band with as many electrons and the same conductivity or Seebeck coefficient.", "While one sign of carrier conducts, the coefficient depends on how the relaxation time changes with energy, and not on its length. The second set of values has scattering in proportion to the density of states, which in doped crystals missed measurements by more, nearly always falling short, and sometimes had the wrong sign.", "Doping only moves the Fermi level in the static crystal's bands, which is crude at 10²¹ per cm³. Phonon drag and polarons are left out, and whether the crystal can be so doped or so heated isn't calculated.", "The remaining notes are on the crystal's structure and ground state.", "In a wide-gap oxide of Ti, V, Nb, Ta, Mo or W, the gap in r²SCAN is typically 0 to 15% below the measured edge of absorption, by our tests."], "caution": "Some of these results are doubtful; see the notes after them.", "structure": {"cell": {"a": 16.503, "b": 5.186, "c": 8.154, "beta": 116.66}, "sites": [["Sr", "4e", 0, 0.6839, 0.25], ["Ti", "4c", 0.25, 0.25, 0], ["P", "8f", 0.1422, 0.2375, 0.256], ["O", "8f", 0.0483, 0.2825, 0.1036], ["O", "8f", 0.1455, 0.0227, 0.8525], ["O", "8f", 0.1653, 0.4591, 0.3986], ["O", "8f", 0.2164, 0.2307, 0.1917]], "relaxed_in": "r²SCAN", "starting_structure": "a measured one from the Crystallography Open Database"}, "values": {"net_doping_per_cm3": [1e+18, 1e+19, 1e+20, 1e+21], "seebeck_coefficient_microvolt_per_K": {"300 K": [-753, -555, -356, -154], "600 K": [-785, -587, -388, -184], "900 K": [-804, -605, -406, -204]}, "seebeck_coefficient_with_scattering_by_density_of_states_microvolt_per_K": {"300 K": [-740, -542, -347, -166], "600 K": [-788, -590, -391, -189], "900 K": [-802, -604, -405, -201]}, "seebeck_coefficient_by_axis_microvolt_per_K": {"best conducting": {"300 K": [-758, -559, -360, -158], "600 K": [-786, -588, -389, -184], "900 K": [-802, -603, -404, -201]}, "second": {"300 K": [-682, -484, -285, -82], "600 K": [-738, -539, -341, -143], "900 K": [-839, -642, -457, -346]}, "third": {"300 K": [-678, -480, -281, -76], "600 K": [-786, -588, -392, -220], "900 K": [-869, -669, -459, -197]}}, "conductivity_over_relaxation_time_1e18_per_ohm_m_s": {"300 K": [0.0065, 0.065, 0.65, 6.1], "600 K": [0.0052, 0.052, 0.52, 4.9], "900 K": [0.004, 0.04, 0.4, 3.7]}, "conductivity_over_relaxation_time_by_axis_1e18_per_ohm_m_s": {"best conducting": {"300 K": [0.018, 0.18, 1.8, 18], "600 K": [0.015, 0.15, 1.5, 14], "900 K": [0.012, 0.12, 1.2, 11]}, "second": {"300 K": [0.00074, 0.0074, 0.071, 0.47], "600 K": [0.00036, 0.0036, 0.035, 0.28], "900 K": [0.00024, 0.0024, 0.024, 0.23]}, "third": {"300 K": [0.00042, 0.0042, 0.04, 0.26], "600 K": [0.00022, 0.0022, 0.022, 0.18], "900 K": [0.00022, 0.0022, 0.022, 0.2]}}, "fermi_level_above_the_conduction_band_bottom_eV": {"300 K": [-0.17, -0.11, -0.05, 0.02], "600 K": [-0.38, -0.26, -0.14, -0.01], "900 K": [-0.61, -0.43, -0.25, -0.06]}, "conductivity_mass_in_electron_masses": {"300 K": [4.3, 4.3, 4.4, 4.6], "600 K": [5.4, 5.4, 5.4, 5.8], "900 K": [7.0, 7.0, 7.0, 7.6]}, "seebeck_mass_in_electron_masses": {"300 K": [7.5, 7.5, 7.4, 6.4], "600 K": [4.8, 4.8, 4.7, 4.2], "900 K": [3.7, 3.7, 3.6, 3.3]}, "highest_power_factor_over_relaxation_time_1e10_W_per_m_K2_s": {"300 K": 15, "600 K": 17, "900 K": 16}, "doping_at_that_power_factor_per_cm3": {"300 K": 7e+20, "600 K": 9e+20, "900 K": 1e+21}, "seebeck_coefficient_at_that_power_factor_microvolt_per_K": {"300 K": -189, "600 K": -195, "900 K": -204}, "gap_of_these_bands_eV": 3.22}, "ground_state": {"method": "r²SCAN", "program": "dft", "energy_above_hull_meV_per_atom": 0, "magnetic_order": "none"}, "notes_on_the_results": {"notes": ["The bands have a gap of 3.22 eV, against a gap of 3.22 eV without spin–orbit coupling.", "Within 0.3 eV of their bottom, the conduction bands have minima at Γ (one valley), at Γ (one valley, 0.02 eV higher) and at Γ (one valley, 0.22 eV higher).", "The values without an axis are for grains of all orientations side by side. In so low a symmetry the axes are the conductivity's principal ones, which are found anew at each doping and temperature. It can conduct under 5% as well along the second and along the third as it does at best, so the coefficient there is of little use.", "The highest power factor is sought among the dopings of 10¹⁷ to 10²¹ per cm³ that give the coefficient the carriers' own sign, and leave the Fermi level within 0.5 eV of the gap. At 900 K it is still rising at one of those limits."], "on_the_method": {"known_error": "In our only tests with gaps over 1 eV in r²SCAN, on three oxides and TiCoSb, whose gaps reach 2.2 eV, it fell short of all 14 measured coefficients, typically by a third."}}, "run_times": {"this_property": ["r²SCAN+SOC single point with band energies, 2 runs (24 atoms, 36 k-points): 32 s (bands at 40 k-points) and 74 s (bands at 124 k-points) on 16 vCPUs (AMD EPYC).", "BoltzTraP2, band interpolation and Boltzmann transport (24 atoms, 18 bands, 132 irreducible k-points): 6 s on 4 vCPUs (AMD EPYC).", "BoltzTraP2, band interpolation and search for valleys (24 atoms, 18 bands, 132 irreducible k-points): 2 s on 4 vCPUs (AMD EPYC).", "Together these used 29 vCPU-minutes."]}}